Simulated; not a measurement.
{"material": "amorphous SiO₂/largely crystalline HfO₂ with an oxide layer of 75% Ta and 25% Nb", "family": "dipole layers between amorphous silica and largely crystalline hafnia", "design": {"dopant": "Ta", "codopant": "Nb", "share": 25}, "added_cations_1e14_per_cm2": {"Nb": 1.81, "Ta": 5.44}, "method": "Learned potentials made this structure. NEP89 quenched the two films, and PET-MAD relaxed them, and then, with every mass set to 25 u, melted the middle of the stack at 5000 K, held it at 3200 K for 4.5 ps, cooled it to 1400 K in 9 ps and then to 100 K, and relaxed it. r²SCAN at 500 eV (PAW, Γ point, dipole correction) then relaxed it for up to 12 steps, towards 0.12 eV/Å. Atoms tagged 0 stayed where the potentials put them, and those tagged 2 moved as one body. The undoped stacks' and crystalline oxides' values were calculated beforehand in the DFT code, with the same PAW files. A threshold shift is the vacuum step of a blank, which is the same stack with a layer of HfO₂, less this stack's.", "check_against_measurements": "This method missed its check: for six elements, differences between mean shifts were 0.32 V off, where 0.25 was allowed and predicting no change gives 0.44. That supports a large change's direction, and not its size. The other quantities are unchecked. No measured shift was compared for Nb.", "limits": "There is no silicon channel, gate metal or fixed charge, and the layer was put at the interface by hand. The potentials have no explicit long-range electrostatics. PET-MAD's energies favour large dipoles more than r²SCAN's do, so it probably exaggerates differences between layers. The slab's free faces can set its gap. The melt's height is fixed by an assumed volume for each oxide, which the added thickness mostly repeats.", "note": "This is one small glass. Its step scatters from glass to glass by 0.6 to 1.2 V, depending on the layer, so only the mean of many is a prediction. A state's shares are as the DFT code divides it among the atoms, and another division would give other shares.", "zero_of_the_shifts": "The blank only adds HfO₂ to HfO₂, which should shift nothing, yet its vacuum step lies 0.26 ± 0.05 V from that of the stack with no layer, for an unknown cause. So the zero of these shifts is unsure by about that much, and those from the blank were mostly more negative than the measured ones. This layer's mean shift is negative from the blank and positive from the stack with no layer, so the calculation doesn't show which way it moves a threshold.", "threshold_shift_of_all_cells_V": {"mean": -0.196, "standard_error": 0.076, "cells": 127, "mean_from_the_stack_with_no_layer": 0.067}, "r2SCAN": {"vacuum_step_hafnia_less_silica_eV": 1.293, "slab_gap_eV": 2.633, "highest_filled_state_shares": {"O": 0.95, "Si": 0.0, "Hf": 0.05, "Ta": 0.0, "Nb": 0.0}, "lowest_empty_state_shares": {"O": 0.34, "Si": 0.01, "Hf": 0.03, "Ta": 0.29, "Nb": 0.33}, "threshold_shift_V": -2.881, "largest_force_left_eV_per_angstrom": 0.103, "dopants": {"Nb": {"effective_coordination_number": 4.05, "oxygen_bond_angstrom": 1.869, "share_of_its_oxygens_on_Si": 0.0, "share_of_its_oxygens_on_Hf": 0.25}, "Ta": {"effective_coordination_number": 4.56, "oxygen_bond_angstrom": 1.905, "share_of_its_oxygens_on_Si": 0.16, "share_of_its_oxygens_on_Hf": 0.52}}, "Si_O_Si_bridges": 46, "oxygens_on_one_Si": 4, "O_O_bonds": 0}, "structure_from_the_learned_potentials": {"cell_angstrom": [10.5, 10.5, 30.0], "elements": "O Si O O Si O O O O O O O Si Si O O Si Si O O Si O O O O O O Si Si O Si Si O Si Si Si O Si O O O Si Si O O O O O Si Si O O Si Si O O O O O O Si O O O O Si O O O O Si O O O O Hf O O Hf O O O O O O O Hf O O O O O O Hf O O O O Hf O O O Hf Hf O O Hf Hf O O O O O O O O Hf O Hf O Hf Hf O Hf O Hf O Hf O Hf Hf O Hf O O Hf O Hf Hf O O Hf O Hf O O O Ta O O O O O O O O Ta Ta Ta O O Ta O O O Nb Ta Nb O O O O", "tags": "1110101000100111000001001001111110110001010111110001001000010100101100101222221122111122212121221122121111222111111212221222212121112121222112111111111111111111111111111111", "positions_angstrom": [[4.217, 3.042, 10.266], [0.776, 8.116, 10.903], [8.928, 2.809, 12.179], [10.174, 3.996, 5.413], [4.78, 2.659, 11.753], [6.128, 1.006, 5.891], [5.601, 0.876, 10.356], [4.032, 7.667, 8.514], [0.287, 7.834, 7.729], [8.171, 8.088, 8.078], [3.93, 1.31, 12.137], [9.475, 1.37, 5.804], [5.433, 10.312, 6.785], [3.51, 4.394, 9.721], [9.969, 8.584, 10.063], [8.078, 0.318, 12.417], [9.619, 8.668, 8.478], [2.504, 10.096, 7.047], [2.319, 4.42, 5.791], [2.261, 8.677, 6.244], [0.765, 8.012, 6.184], [6.961, 6.945, 10.166], [1.303, 0.606, 6.674], [10.314, 9.224, 5.574], [7.787, 8.02, 12.35], [5.412, 8.695, 6.468], [7.575, 3.194, 5.715], [1.529, 5.442, 11.751], [4.789, 0.042, 11.499], [2.051, 4.686, 10.394], [7.226, 6.64, 11.726], [7.785, 1.733, 11.638], [9.937, 4.123, 10.078], [4.936, 7.294, 7.21], [4.414, 5.532, 12.054], [9.483, 4.275, 11.626], [6.409, 2.52, 8.017], [6.594, 1.3, 9.078], [6.242, 6.45, 7.657], [4.451, 5.535, 10.42], [8.523, 5.543, 8.637], [8.027, 9.351, 13.222], [10.264, 0.127, 6.458], [7.928, 1.56, 10.0], [0.43, 4.411, 12.427], [6.527, 0.151, 16.53], [5.776, 6.318, 12.445], [5.634, 10.075, 12.791], [9.132, 2.937, 6.121], [0.816, 5.0, 6.045], [6.099, 10.469, 8.268], [2.076, 7.74, 10.052], [6.217, 2.586, 6.392], [9.75, 4.507, 8.51], [0.493, 6.705, 11.626], [9.269, 3.171, 7.725], [0.504, 5.069, 7.643], [4.152, 6.164, 6.334], [0.719, 6.55, 5.481], [4.064, 9.303, 10.755], [3.755, 4.588, 6.564], [2.891, 5.986, 12.509], [2.544, 9.824, 8.639], [3.454, 4.271, 8.128], [1.222, 9.296, 11.926], [7.463, 6.754, 8.65], [4.404, 3.984, 12.674], [6.404, 2.531, 12.0], [3.888, 0.28, 6.644], [4.923, 3.544, 6.066], [3.258, 8.665, 9.5], [9.679, 10.195, 7.921], [1.261, 3.968, 20.598], [2.721, 2.375, 22.567], [10.495, 2.367, 22.762], [4.125, 7.617, 23.057], [2.753, 0.618, 24.518], [8.005, 0.619, 24.518], [7.74, 1.774, 17.382], [8.851, 8.195, 17.412], [10.489, 5.864, 22.766], [7.999, 4.118, 24.533], [6.389, 2.354, 18.734], [3.835, 7.864, 20.87], [3.616, 9.084, 18.684], [3.812, 0.629, 20.892], [9.372, 4.114, 23.057], [2.749, 4.116, 24.528], [0.314, 0.612, 24.577], [9.074, 7.776, 20.67], [2.712, 5.861, 22.57], [3.781, 5.84, 18.573], [7.962, 5.861, 22.572], [5.026, 7.56, 19.274], [7.972, 2.377, 22.572], [10.496, 9.362, 22.758], [8.996, 2.514, 18.975], [1.338, 0.693, 20.717], [1.463, 2.366, 24.15], [8.002, 7.615, 24.523], [0.723, 9.191, 19.266], [5.56, 7.621, 24.587], [10.4, 4.176, 19.276], [7.478, 9.421, 20.574], [6.581, 0.604, 20.735], [9.107, 4.148, 20.939], [4.125, 4.118, 23.057], [6.714, 2.37, 24.154], [5.242, 9.366, 22.765], [6.169, 5.842, 19.006], [3.355, 5.3, 15.69], [2.065, 7.555, 16.694], [6.474, 7.619, 20.81], [4.036, 3.801, 20.822], [9.271, 4.449, 14.563], [0.31, 7.615, 24.582], [5.141, 4.027, 19.165], [5.565, 0.618, 24.58], [9.377, 7.613, 23.054], [5.558, 4.118, 24.586], [2.512, 2.435, 20.478], [4.131, 0.62, 23.053], [2.75, 7.614, 24.525], [6.709, 5.867, 24.157], [5.246, 2.37, 22.764], [7.614, 2.319, 20.515], [5.238, 5.869, 22.771], [2.659, 9.589, 20.462], [2.72, 9.365, 22.569], [7.641, 5.822, 20.469], [10.016, 7.573, 18.883], [6.673, 8.872, 18.702], [1.462, 9.362, 24.15], [0.913, 2.225, 18.765], [7.972, 9.365, 22.57], [10.344, 0.576, 19.313], [0.308, 4.113, 24.583], [9.382, 0.614, 23.052], [6.712, 9.366, 24.151], [9.099, 0.498, 20.865], [5.198, 8.143, 16.858], [1.458, 5.862, 24.154], [5.508, 2.09, 14.658], [3.163, 9.202, 16.722], [6.591, 4.05, 20.664], [4.148, 10.115, 15.2], [9.565, 9.188, 13.779], [9.824, 2.582, 14.608], [1.699, 9.532, 14.967], [0.373, 1.364, 13.494], [0.967, 6.197, 18.737], [5.226, 3.902, 16.983], [1.369, 4.217, 17.323], [3.111, 2.612, 15.579], [2.205, 0.413, 17.256], [0.36, 2.319, 16.045], [2.373, 5.843, 17.378], [5.72, 0.288, 14.708], [7.063, 8.654, 16.832], [7.21, 9.338, 14.627], [6.247, 4.628, 14.563], [2.134, 2.281, 17.171], [7.391, 6.828, 15.959], [3.431, 2.723, 18.526], [8.359, 1.718, 15.218], [7.72, 5.053, 15.564], [0.703, 10.022, 13.594], [4.562, 3.878, 15.358], [7.943, 3.851, 16.896], [8.758, 0.209, 18.05], [8.318, 5.41, 11.868], [8.993, 5.741, 18.96]]}, "structure_after_r2SCAN": {"cell_angstrom": [10.5, 10.5, 30.0], "elements": "O Si O O Si O O O O O O O Si Si O O Si Si O O Si O O O O O O Si Si O Si Si O Si Si Si O Si O O O Si Si O O O O O Si Si O O Si Si O O O O O O Si O O O O Si O O O O Si O O O O Hf O O Hf O O O O O O O Hf O O O O O O Hf O O O O Hf O O O Hf Hf O O Hf Hf O O O O O O O O Hf O Hf O Hf Hf O Hf O Hf O Hf O Hf Hf O Hf O O Hf O Hf Hf O O Hf O Hf O O O Ta O O O O O O O O Ta Ta Ta O O Ta O O O Nb Ta Nb O O O O", "tags": "1110101000100111000001001001111110110001010111110001001000010100101100101222221122111122212121221122121111222111111212221222212121112121222112111111111111111111111111111111", "positions_angstrom": [[4.204, 3.041, 10.246], [0.774, 8.144, 10.908], [8.914, 2.832, 12.146], [10.174, 3.996, 5.413], [4.766, 2.667, 11.738], [6.128, 1.006, 5.891], [5.588, 0.873, 10.328], [4.032, 7.667, 8.514], [0.287, 7.834, 7.729], [8.171, 8.088, 8.078], [3.916, 1.314, 12.098], [9.475, 1.37, 5.804], [5.433, 10.312, 6.785], [3.503, 4.401, 9.725], [9.958, 8.578, 10.055], [8.057, 0.327, 12.363], [9.619, 8.668, 8.478], [2.504, 10.096, 7.047], [2.319, 4.42, 5.791], [2.261, 8.677, 6.244], [0.765, 8.012, 6.184], [6.955, 6.963, 10.153], [1.303, 0.606, 6.674], [10.314, 9.224, 5.574], [7.766, 8.046, 12.334], [5.412, 8.695, 6.468], [7.575, 3.194, 5.715], [1.53, 5.473, 11.752], [4.782, 0.045, 11.482], [2.048, 4.717, 10.387], [7.225, 6.664, 11.717], [7.779, 1.752, 11.62], [9.942, 4.132, 10.071], [4.936, 7.294, 7.21], [4.416, 5.55, 12.037], [9.483, 4.297, 11.626], [6.409, 2.52, 8.017], [6.594, 1.3, 9.078], [6.242, 6.45, 7.657], [4.455, 5.541, 10.4], [8.523, 5.543, 8.637], [8.006, 9.38, 13.211], [10.264, 0.127, 6.458], [7.927, 1.563, 9.979], [0.432, 4.437, 12.41], [6.399, 0.183, 16.502], [5.775, 6.336, 12.416], [5.626, 10.064, 12.756], [9.132, 2.937, 6.121], [0.816, 5.0, 6.045], [6.099, 10.469, 8.268], [2.054, 7.74, 10.029], [6.217, 2.586, 6.392], [9.75, 4.507, 8.51], [0.497, 6.738, 11.638], [9.269, 3.171, 7.725], [0.504, 5.069, 7.643], [4.152, 6.164, 6.334], [0.719, 6.55, 5.481], [4.058, 9.299, 10.742], [3.755, 4.588, 6.564], [2.9, 6.02, 12.485], [2.544, 9.824, 8.639], [3.454, 4.271, 8.128], [1.218, 9.358, 11.871], [7.463, 6.754, 8.65], [4.383, 4.0, 12.632], [6.395, 2.559, 11.937], [3.888, 0.28, 6.644], [4.923, 3.544, 6.066], [3.249, 8.659, 9.504], [9.679, 10.195, 7.921], [1.161, 3.904, 20.546], [2.61, 2.308, 22.511], [10.384, 2.299, 22.706], [4.014, 7.549, 23.001], [2.642, 0.551, 24.462], [7.894, 0.551, 24.462], [7.662, 1.777, 17.32], [8.766, 8.147, 17.438], [10.378, 5.796, 22.71], [7.888, 4.05, 24.477], [6.308, 2.304, 18.676], [3.714, 7.794, 20.807], [3.53, 9.005, 18.618], [3.69, 0.554, 20.81], [9.261, 4.046, 23.002], [2.638, 4.048, 24.472], [0.203, 0.544, 24.521], [8.962, 7.702, 20.633], [2.601, 5.794, 22.514], [3.695, 5.79, 18.509], [7.851, 5.794, 22.516], [4.921, 7.498, 19.252], [7.86, 2.31, 22.516], [10.384, 9.294, 22.702], [8.904, 2.438, 18.923], [1.212, 0.636, 20.64], [1.351, 2.299, 24.094], [7.89, 7.547, 24.467], [0.621, 9.123, 19.206], [5.449, 7.554, 24.531], [10.294, 4.107, 19.247], [7.359, 9.363, 20.549], [6.465, 0.547, 20.684], [9.001, 4.075, 20.876], [4.014, 4.05, 23.001], [6.602, 2.302, 24.098], [5.13, 9.299, 22.709], [6.076, 5.786, 18.954], [3.297, 5.279, 15.629], [2.006, 7.517, 16.616], [6.36, 7.554, 20.759], [3.928, 3.738, 20.759], [9.196, 4.453, 14.507], [0.199, 7.547, 24.526], [5.045, 3.97, 19.125], [5.454, 0.55, 24.524], [9.266, 7.545, 22.998], [5.447, 4.05, 24.53], [2.411, 2.366, 20.43], [4.02, 0.552, 22.997], [2.638, 7.547, 24.469], [6.598, 5.799, 24.101], [5.135, 2.303, 22.708], [7.508, 2.248, 20.468], [5.127, 5.802, 22.715], [2.54, 9.52, 20.408], [2.608, 9.298, 22.513], [7.537, 5.76, 20.424], [9.929, 7.493, 18.873], [6.543, 8.853, 18.661], [1.35, 9.294, 24.094], [0.821, 2.185, 18.708], [7.86, 9.297, 22.514], [10.247, 0.514, 19.223], [0.196, 4.046, 24.528], [9.271, 0.546, 22.996], [6.6, 9.299, 24.096], [8.983, 0.41, 20.763], [5.155, 8.183, 16.699], [1.346, 5.794, 24.098], [5.428, 2.102, 14.535], [3.12, 9.159, 16.661], [6.489, 3.988, 20.61], [4.052, 10.163, 15.127], [9.55, 9.199, 13.731], [9.715, 2.579, 14.607], [1.649, 9.498, 14.908], [0.309, 1.398, 13.493], [0.887, 6.124, 18.682], [5.164, 3.854, 16.937], [1.303, 4.178, 17.199], [3.026, 2.589, 15.538], [2.134, 0.364, 17.202], [0.197, 2.245, 16.067], [2.28, 5.807, 17.328], [5.652, 0.308, 14.684], [7.008, 8.694, 16.818], [7.194, 9.397, 14.608], [6.177, 4.669, 14.564], [2.039, 2.238, 17.132], [7.366, 6.871, 15.887], [3.346, 2.674, 18.46], [8.217, 1.699, 15.101], [7.663, 5.085, 15.54], [0.676, 10.06, 13.56], [4.475, 3.856, 15.325], [7.922, 3.843, 16.84], [8.692, 0.179, 17.86], [8.32, 5.437, 11.828], [8.898, 5.674, 18.917]]}, "run_times": ["melt and quench of 2 cells with the learned potential PET-MAD, 64 runs (172 atoms): 3,466 to 6,627 s each on 4 vCPUs (AMD EPYC, Intel Xeon).", "r²SCAN relaxation, 128 runs (172 atoms): 137 to 808 s each on 16 vCPUs (AMD EPYC, Intel Xeon).", "HSE06 single point, 4 runs (172 atoms): 474 to 618 s each on 16 vCPUs (AMD EPYC)."]}